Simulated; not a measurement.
{"formula": "ZrS2", "space_group": "C2/m", "property": "effective masses", "method": {"name": "r²SCAN without spin–orbit coupling or phonons, as the bare bands' conductivity masses, averaged over each edge's carriers at 300 K", "program": "The DFT code and BoltzTraP2 26.3.1", "known_error": "In our tests against HSE06 with spin–orbit coupling, r²SCAN's mean masses were 8% off for the electrons of 12 semiconductors and 13% off for the holes of nine, which were mostly too light."}, "notes": ["A carrier's mass is the harmonic mean over directions.", "The distance to the next band is the least at one k-point, among the states within 0.1 eV of the edge.", "Coordinates of k are in the reciprocal axes of the conventional cell.", "The remaining notes are on the crystal's structure and ground state.", "The gap in r²SCAN is typically 20 to 30% too narrow, by our tests."], "structure": {"cell": {"a": 18.897, "b": 3.716, "c": 5.953, "beta": 90.71}, "sites": [["Zr", "2a", 0, 0, 0], ["Zr", "4i", 0.3349, 0, 0.4908], ["S", "4i", 0.1113, 0, 0.7432], ["S", "4i", 0.219, 0, 0.2685], ["S", "4i", 0.4445, 0, 0.7673]], "relaxed_in": "r²SCAN", "starting_structure": "a calculated one from the Open Quantum Materials Database"}, "values": {"electron_mass_mₑ": 0.79, "electron_masses_by_direction_mₑ": {"along b": 0.35, "at 21° from [10−1]": 1.4, "at 34° from [101]": 3.8}, "electron_density_of_states_mass_mₑ": 1.8, "effective_density_of_conduction_states_at_300_K_per_cm3": 6.2e+19, "conduction_bottom_at": "near k = (0.67, 0, −0.33)", "distance_to_the_next_conduction_band_eV": 0.03, "hole_mass_mₑ": 0.9, "hole_masses_by_direction_mₑ": {"at 7° from c": 0.64, "along b": 1.1, "at 7° from the normal to the bc plane": 1.2}, "hole_density_of_states_mass_mₑ": 1.3, "effective_density_of_valence_states_at_300_K_per_cm3": 3.9e+19, "valence_top_at": "near k = (0.37, 0, 0.05)", "distance_to_the_next_valence_band_eV": 0.01}, "ground_state": {"method": "r²SCAN", "program": "dft", "energy_above_hull_meV_per_atom": 55, "magnetic_order": "none"}, "notes_on_the_results": {"notes": ["The remaining notes are on the crystal's structure and ground state.", "The crystal lies 55 meV per atom above another structure of this formula, one from the Materials Project in space group P-3m1."]}, "run_times": {"this_property": ["r²SCAN single point with band energies, 2 runs (9 atoms, 48 k-points): 5 s (bands at 2 k-points) and 12 s (bands at 82 k-points) on 4 vCPUs (AMD EPYC).", "r²SCAN single point with band energies, 4 runs (9 atoms, 48 k-points): from 8 s (bands at 291 k-points) to 11 s (bands at 320 k-points) on 16 vCPUs, summing to 38 s.", "BoltzTraP2, band interpolation and Boltzmann transport (9 atoms, 7 bands, 588 irreducible k-points): 9 s on 4 vCPUs (AMD EPYC).", "Together these used 12 vCPU-minutes."]}}